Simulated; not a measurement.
{"formula": "CrAmO3", "space_group": "Pnma", "property": "magnetic ordering temperature, exchange couplings and magnons", "method": {"name": "r²SCAN linear response, with a classical Monte Carlo", "program": "The DFT code and UppASD 6.0.2", "known_error": "On insulators it came within a fifth of the measured ordering temperature for 10 of 16 in our first test, but within a quarter for only 3 of 11 in a second, where it gave 0.5 to 5 times the measured one."}, "notes": ["These values belong to the calculated collinear order, which may well not be the real one, and another order would have others.", "The spins are turned slightly, with all the electrons free to relax, and the energy is mapped on E = −Σ J e·e over pairs of unit vectors, so a positive J favours parallel spins.", "The response is on a k-mesh of 108 points, with 212 empty bands and a smearing of 0.05 eV.", "The response leaves out the U with which the crystal was relaxed.", "The Curie–Weiss temperature is much rougher than an ordering temperature, and can have the wrong sign where couplings compete.", "For Cr, Mn, Fe and Ni, r²SCAN's couplings are about 1.1 to 1.7 times too strong (judging by Alaei et al., arXiv:2504.15764). Classical spins order too low, which partly hides that in the temperature.", "The remaining notes are on the crystal's structure and ground state.", "Nearly all the compounds of Am from which the hull is built are copies of like elements' compounds, so a missing competing phase is likelier than usual.", "A partly filled 5f shell has several states in r²SCAN, and a calculation can end in one that is up to 0.1 eV per atom above the lowest, with another gap and another ranking of the magnetic orders. In our tests against measurement, r²SCAN bound trivalent americium too weakly, by about 0.8 eV for each Am atom, and tetravalent by 0.4. So it can make americium divalent where it really isn't.", "The ground state's moments on americium are the spins alone, without the orbital moments that spin–orbit coupling brings. In trivalent americium, the usual kind, the orbital moment cancels the spin, so americium may really have no moment.", "r²SCAN puts the filled 5f levels of americium too high and the empty ones too low, so the real gap may be much wider than r²SCAN's, as it was by 1.5 to 2 eV in our tests of three dioxides.", "r²SCAN+U can choose the wrong magnetic order, or give one to a crystal that really has none."], "caution": "Some of these results are doubtful; see the notes after them.", "values": {"curie_temperature_K": null}, "structure": {"cell": {"a": 5.451, "b": 7.746, "c": 5.413}, "sites": [["Cr", "4a", 0, 0, 0], ["Am", "4c", 0.035, 0.25, 0.4986], ["O", "4c", 0.4841, 0.25, 0.5674], ["O", "8d", 0.1948, 0.5321, 0.6945]], "relaxed_in": "r²SCAN+U (U = 1 eV on Cr)", "starting_structure": "a guess, made by putting other elements into another crystal's structure, with its cell estimated from like compounds, by learned potentials and a fit to DFT's volumes"}, "ground_state": {"method": "r²SCAN+U", "program": "dft", "energy_above_hull_meV_per_atom": 0, "magnetic_order": "ferrimagnetic"}, "notes_on_the_results": {"notes": ["Because of the f moments of Am, none of the figures below is given as a value.", "In this calculation it is an insulator, with a gap of 0.31 eV. That is judged on a k-mesh, between whose points so narrow a gap may close. Its spins are Cr 2.88 and Am 5.98 μB, with what they induce around them. Spin–orbit coupling is left out, and the functional describes the f moments of Am badly, so what follows may be far from the truth.", "The chief couplings in meV, each with the first atom's number of such neighbours and how their spins lie: Cr–Am −9.0 (2 at 3.19 Å, half opposed), −6.3 (2 at 3.33 Å, half opposed), −2.0 (2 at 3.33 Å, half opposed), +1.1 (1 at 3.50 Å, parallel), +0.6 (1 at 3.50 Å, opposed); Am–Am +0.7 (2 at 3.83 Å, parallel), +0.42 (2 at 3.85 Å, parallel), +1.6 (4 at 5.27 Å, parallel); Cr–Cr −9.1 (4 at 3.84 Å, opposed), −12.9 (2 at 3.87 Å, opposed). They are chosen by strength, number and nearness, and the strongest left out is Am–Am +1.1 (2 at 5.41 Å, parallel).", "All of one atom's couplings add up to: Cr +63.7, Am +20.1 meV. In such a sum each counts as positive where it favours this order. The model fades them out between 7 and 14 Å, and each sum is of the faded ones, though the chief couplings are given whole. Pairs that the crystal's symmetry relates have different couplings in this order, which no Heisenberg model on a rigid lattice would give. The couplings are therefore averaged, and then add up to: Cr +62.0, Am +18.4 meV. In the model, parallel spins lie 47 meV per spin above this order, with the structure held.", "Cooled in UppASD, the model ends in a spiral or canted state, 1.9 meV per spin below this order. That gain is 8.7% of the cooled state's energy. In that state the Cr–Am pairs at 3.19 Å that are parallel in this order have a mean cosine of −0.25, and the Cr–Am pairs at 3.33 Å that are parallel in this order have a mean cosine of −0.25. That is for the averaged couplings. With those that were calculated, a small turn lowers this order's energy markedly, so a canted state or another order may lie lower.", "In a classical Monte Carlo (UppASD) the cooled state orders at 152 K, against 240 K in mean field. That state isn't the collinear order that was calculated. Couplings from small turns may not hold so far from the calculated order, so they suggest only that turning some spins would lower it. The Curie–Weiss temperature is −82 K for these classical spins. In a ferrimagnet the Curie–Weiss temperature describes only the susceptibility far above the transition, and says little about the transition itself.", "With the same couplings, quantum spins that all had one S would have mean-field and Curie–Weiss temperatures (S + 1)/S times as large as these classical ones. But the model's moments differ in size, and if the real spins do too, no such factor holds."]}, "run_times": {"this_property": ["r²SCAN single point (20 atoms, 72 k-points, spin-polarised, light settings): 28 s on 16 vCPUs (Intel Xeon).", "r²SCAN single point with exchange couplings (20 atoms, 108 k-points, spin-polarised): 26 min on 16 vCPUs (Intel Xeon).", "UppASD, classical Heisenberg Monte Carlo temperature scan with the model's ground state (8 spins and 1,632 couplings per cell, supercells of some thousands of spins): 26 s on 16 vCPUs (AMD EPYC).", "Together these used 7.1 vCPU-hours."]}}